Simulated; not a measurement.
{"formula": "Hf3TiN4", "space_group": "Pm-3m", "property": "dilute substitutional solute", "of": {"solute": "Zr"}, "method": {"name": "r²SCAN supercell, relaxed in a fixed cell and corrected for its strain", "program": "dft", "known_error": "In pure non-magnetic metals, plain r²SCAN missed 22 measured heats of solution by 0.13 eV on average and up to 0.5, 32 changes of volume by 0.6 Å³ and up to 3.8, with transition metals' the worst, and 18 bindings with a vacancy by 0.07 eV and up to 0.2, and all three heats at saturation were 0.3 to 0.7 eV too high; no compound was checked; no magnet was checked in this functional."}, "notes": ["Those differ slightly, which adds to the error of any difference between the runs, and can by itself fail a check.", "One atom of Zr took the place of one of Ti or Hf or N in an antiferromagnetic supercell of 96 atoms that repeats every 10.0 Å, and the atoms were relaxed in the fixed cell. Each of six unlike sites was calculated.", "No site between the atoms was calculated. Each relaxation kept its starting symmetry, so a lower form with less would have been missed. Zero-point motion and the entropy of vibrations are left out.", "An element's sites are numbered in the order in which the structure lists them.", "The values leave out spin–orbit coupling."], "caution": "The crystal's structure or ground state is in some doubt; see the notes after the results.", "values": {"heat_of_solution_from_its_element_eV": null, "heat_of_solution_at_saturation_eV": null, "change_of_volume_Å3_per_solute_atom": null}, "structure": {"cell": {"a": 4.469}, "sites": [["Hf", "3c", 0, 0.5, 0.5], ["Ti", "1a", 0, 0, 0], ["N", "1b", 0.5, 0.5, 0.5], ["N", "3d", 0.5, 0, 0]], "relaxed_in": "r²SCAN", "starting_structure": "an ordered model of a disordered alloy, made by putting other elements into a structure from the Materials Project or the Crystallography Open Database and relaxing it with the learned potential PET-OMat"}, "ground_state": {"method": "r²SCAN", "program": "dft", "energy_above_hull_meV_per_atom": 42, "magnetic_order": "antiferromagnetic"}, "notes_on_the_results": {"notes": ["With the Zr on Ti, a check fails. It changes the moments of atoms over 5.5 Å away by up to 0.6 μB, so the supercell has left the crystal's magnetic state. With the Zr on Hf, a check fails. It changes the moments of atoms over 5.5 Å away by up to 0.6 μB, so the supercell has left the crystal's magnetic state. With the Zr on Hf, a check fails. It changes the moments of atoms over 5.5 Å away by up to 0.7 μB, so the supercell has left the crystal's magnetic state. So the numbers below are only as calculated, and none counts as a value.", "Its heat of solution on Ti is −2.23 eV, counted from ω-Zr (space group P6/mmm, lower in r²SCAN than its usual form), so dissolving it gives off heat. That is for the growth of the host that favours the solute most, with a chemical potential, counted from the element at 0 K, of −2.13 eV for Ti, in equilibrium with solid TiN from the Materials Project and solid Hf₁₁N₁₂ from OQMD. It would be −2.14 eV on Hf, −2.14 eV on Hf, 8.80 eV on N2, 11.83 eV on N2 and 14.66 eV on N1, in the growth that favours each. So those differences aren't site preferences. In a growth in which the host is poorest in Ti, the Zr prefers the site of Ti to that of Hf by 0.09 eV. In a growth in which the host is poorest in Hf, the Zr prefers the site of Ti to that of Hf by 0.09 eV. In a growth in which the host is poorest in N, the Zr prefers the site of Ti to that of Hf by 0.09 eV. At saturation the heat on Ti is 0.06 eV, with chemical potentials, counted from the elements at 0 K, of −1.12 eV for Zr and −0.97 eV for Ti, in equilibrium with solid HfN from OQMD and solid HfZrN₂ from Alexandria. That heat depends on how stable solid HfN and solid HfZrN₂ really are, for which only a predicted structure was used. The higher that is, the less dissolves. The host lies 42 meV per atom above its competing phases, which set the chemical potentials. Its own atoms' are on average that much higher, and one element's may be several times that, which would shift the heats.", "Relaxing moves the nearest atoms: 6 N by 0.05 Å outwards on average. By the cell's stress and the host's bulk modulus, each atom of Zr would swell the crystal by 3.9 Å³, or 35% of a mean atom's volume. The Zr itself has next to no moment. The cell has a net moment of 0.26 μB.", "With the Zr on N2, a check fails. It changes the moments of atoms over 5.5 Å away by up to 0.6 μB, so the supercell has left the crystal's magnetic state. That bears on no value, but does on any figure above for that site or pair.", "The remaining notes are on the crystal's structure and ground state.", "Only some starts reach its moments, and DFT often gives such a metal moments that the real one lacks, so this one's may not be real.", "Relaxing the crystal in its magnetic order failed or led to another order, so its structure is not its own minimum."]}, "run_times": {"this_property": ["Choice of a supercell: 2 s on 16 vCPUs (AMD EPYC).", "r²SCAN single point, 15 runs (spin-polarised): from 64 s (16 atoms, 864 k-points) to 18 min (96 atoms, 18 k-points) on 16 vCPUs, summing to 77 min.", "r²SCAN single point, 5 runs (96 atoms, 144 k-points, spin-polarised): 7.2 to 59 min each on 32 vCPUs, summing to 1.9 h.", "r²SCAN relaxation in a fixed cell, 13 runs (96 atoms, 18 k-points, spin-polarised): from 2.2 min (3 steps) to 32 min (18 steps) on 16 vCPUs, summing to 1.8 h.", "r²SCAN single point, with its SCF unconverged (96 atoms, 18 k-points, spin-polarised): 81 min on 16 vCPUs (AMD EPYC).", "r²SCAN single point (96 atoms, 18 k-points, spin-polarised): 3.1 h on 32 vCPUs (Intel Xeon).", "r²SCAN relaxation in a fixed cell (96 atoms, 18 k-points, spin-polarised, 5 steps): 51 min on 16 vCPUs (AMD EPYC).", "Together these used 246 vCPU-hours.", "Its runs, timed or not, include those on the perfect crystal, but not any shared ones behind its elements' energies and its competing phases."]}}